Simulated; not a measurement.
{"formula": "Zn2TaN3", "space_group": "Cmc2_1", "property": "Seebeck coefficient against doping and temperature", "of": {"carriers": "electrons"}, "method": {"name": "Boltzmann equation at a constant relaxation time, on HSE06's bands with spin–orbit coupling, as our own script fitted them to its levels and r²SCAN's", "program": "The DFT code and BoltzTraP2 26.3.1"}, "notes": ["BoltzTraP2 interpolated the bands from 158 k-points that symmetry leaves distinct, and misses further points near the edges by about 1 meV.", "Each mass is that of one parabolic band with as many electrons and the same conductivity or Seebeck coefficient.", "The values without an axis are for grains of all orientations side by side.", "While one sign of carrier conducts, the coefficient depends on how the relaxation time changes with energy, and not on its length. The second set of values has scattering in proportion to the density of states, which in doped crystals missed measurements by more, nearly always falling short, and sometimes had the wrong sign.", "Doping only moves the Fermi level in the static crystal's bands, which is crude at 10²¹ per cm³. Phonon drag and polarons are left out, and whether the crystal can be so doped or so heated isn't calculated.", "The remaining notes are on the crystal's structure and ground state.", "The gap in r²SCAN is typically 20 to 30% too narrow, by our tests."], "caution": "Some of these results are doubtful; see the notes after them.", "values": {"net_doping_per_cm3": [1e+18, 1e+19, 1e+20, 1e+21], "seebeck_coefficient_microvolt_per_K": {"300 K": [-473, -278, -111, -48], "600 K": [-575, -378, -196, -90], "900 K": [-649, -452, -263, -125]}, "seebeck_coefficient_with_scattering_by_density_of_states_microvolt_per_K": {"300 K": [-420, -228, -72, 17], "600 K": [-508, -311, -127, -3], "900 K": [-562, -365, -174, -33]}, "seebeck_coefficient_by_axis_microvolt_per_K": {"a": {"300 K": [-469, -274, -106, -24], "600 K": [-563, -366, -181, -62], "900 K": [-626, -429, -239, -97]}, "b": {"300 K": [-474, -279, -111, -45], "600 K": [-573, -376, -192, -78], "900 K": [-641, -443, -254, -107]}, "c": {"300 K": [-474, -280, -114, -54], "600 K": [-580, -383, -201, -100], "900 K": [-658, -461, -273, -136]}}, "conductivity_over_relaxation_time_1e18_per_ohm_m_s": {"300 K": [0.036, 0.36, 3.4, 25], "600 K": [0.033, 0.33, 3.2, 24], "900 K": [0.029, 0.29, 2.8, 22]}, "conductivity_over_relaxation_time_by_axis_1e18_per_ohm_m_s": {"a": {"300 K": [0.022, 0.22, 2.0, 11], "600 K": [0.019, 0.19, 1.8, 10], "900 K": [0.016, 0.16, 1.5, 9.4]}, "b": {"300 K": [0.023, 0.23, 2.2, 16], "600 K": [0.021, 0.21, 2.0, 14], "900 K": [0.018, 0.18, 1.7, 13]}, "c": {"300 K": [0.063, 0.62, 6.0, 48], "600 K": [0.059, 0.59, 5.7, 46], "900 K": [0.054, 0.54, 5.2, 44]}}, "fermi_level_above_the_conduction_band_bottom_eV": {"300 K": [-0.08, -0.01, 0.08, 0.3], "600 K": [-0.21, -0.09, 0.05, 0.28], "900 K": [-0.38, -0.2, -0.01, 0.25]}, "conductivity_mass_in_electron_masses": {"300 K": [0.79, 0.79, 0.82, 1.1], "600 K": [0.85, 0.85, 0.89, 1.2], "900 K": [0.97, 0.97, 1.0, 1.3]}, "seebeck_mass_in_electron_masses": {"300 K": [0.85, 0.86, 0.88, 1.6], "600 K": [0.94, 0.94, 0.99, 1.6], "900 K": [1.1, 1.1, 1.2, 1.6]}, "highest_power_factor_over_relaxation_time_1e10_W_per_m_K2_s": {"300 K": 5.7, "600 K": 19, "900 K": 34}, "doping_at_that_power_factor_per_cm3": {"300 K": 1e+21, "600 K": 1e+21, "900 K": 1e+21}, "seebeck_coefficient_at_that_power_factor_microvolt_per_K": {"300 K": -48, "600 K": -90, "900 K": -125}, "with_a_coefficient_of_at_least_100_microvolt_per_K": {"highest_power_factor_over_relaxation_time_1e10_W_per_m_K2_s": {"300 K": 4.3, "600 K": 18}, "doping_at_that_power_factor_per_cm3": {"300 K": 8e+19, "600 K": 7e+20}, "seebeck_coefficient_at_that_power_factor_microvolt_per_K": {"300 K": -127, "600 K": -101}}, "gap_of_these_bands_eV": 3.48}, "structure": {"cell": {"a": 9.798, "b": 5.733, "c": 5.376}, "sites": [["Zn", "8b", 0.1721, 0.1616, 0], ["Ta", "4a", 0, 0.3298, 0.4902], ["N", "4a", 0, 0.3462, 0.8588], ["N", "8b", 0.1596, 0.1699, 0.3776]], "relaxed_in": "r²SCAN", "starting_structure": "a calculated one from the Materials Project"}, "ground_state": {"method": "r²SCAN", "program": "dft", "energy_above_hull_meV_per_atom": 0, "magnetic_order": "none"}, "notes_on_the_results": {"notes": ["The bands are r²SCAN's, corrected by a fit to HSE06's own levels at 41 k-points. Near the edges the fit misses a point that is left out of it by about 2 meV, on average.", "The bands have a gap of 3.48 eV, against a gap of 2.63 eV in r²SCAN with spin–orbit coupling.", "Within 0.3 eV of their bottom, the conduction bands have minima at the zone-boundary point k = (1, 0, 0) (one valley) and at Γ (one valley, 0.22 eV higher). Here k is in the reciprocal axes of the conventional cell. Valleys with a barrier of under 15 meV between them count as one.", "The highest power factor is sought among the dopings of 10¹⁷ to 10²¹ per cm³ that give the coefficient the carriers' own sign, and leave the Fermi level within 0.5 eV of the gap. At 300, 600 and 900 K it is still rising at one of those limits. At 300 and 600 K its coefficient is under 100 μV/K in size, so the carriers' own conduction of heat would leave a poor thermoelectric."], "on_the_method": {"known_error": "In our only tests with gaps over 1 eV in r²SCAN, on three oxides and TiCoSb, whose gaps reach 2.2 eV, it fell short of all 14 measured coefficients, typically by a third."}}, "run_times": {"this_property": ["r²SCAN+SOC single point with band energies, 6 runs (12 atoms, 72 k-points): from 12 s (bands at 13 k-points) to 42 s (bands at 94 k-points) on 16 vCPUs (AMD EPYC), summing to 2.0 min.", "Gaussian-process model of a hybrid's correction to the bands, 3 runs: 2 s each on 4 vCPUs (AMD EPYC), summing to 6 s.", "HSE06+SOC single point with band energies, 2 runs (12 atoms, 3×3×3 k-mesh, light settings): 2.2 min (bands at 15 k-points) and 3.2 min (bands at 18 k-points) on 16 vCPUs (AMD EPYC).", "BoltzTraP2, band interpolation and Boltzmann transport (12 atoms, 20 bands, 158 irreducible k-points): 10 s on 4 vCPUs (AMD EPYC).", "BoltzTraP2, band interpolation and search for valleys (12 atoms, 20 bands, 158 irreducible k-points): 3 s on 4 vCPUs (AMD EPYC).", "Together these used 2.0 vCPU-hours."]}}